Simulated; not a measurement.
{"formula": "BaTi2F10", "space_group": "C2/c", "property": "doping limits", "method": {"name": "r²SCAN supercells of the charged native defects, at one k-point, corrected for their size, and set against HSE06's band edges", "program": "VASP 6.6.1, with our DFT code for the band edges and the permittivity, and pydefect 0.10.1 for the correction", "known_error": "Where two crystals' limits differed by 0.75 eV or more, the one with the lower value had reached the higher measured carrier density in 26 of 26 p-type pairs, mostly against three oxides, and 36 of 47 n-type ones, and in wide gaps the limits can be too hopeful by 0.7 eV or more."}, "notes": ["The limits are from vacancies of Ba, Ti and F; interstitial Ba, Ti and F; the antisites F on Ba, F on Ti, Ba on F, Ti on F and Ti on Ba. Of the sites of F, only three were calculated. Net charges are in brackets, with any spin. With its electrons paired, each is taken at its usual charges, or, if it has none, at growing charges of both signs, up to one that is too great for it, and beyond 4 only as far as its ions' full charges lead. Unpaired electrons are tried where one of those states has a level for them. A listed state needn't be the defect's stable one anywhere in the gap, and at a high charge may include carriers that the host traps beside it. The supercell has 78 atoms, and its images lie 10.9 Å apart. There, at one mean-value k-point, away from Γ, VASP relaxed 84 defect structures with PBEsol, and then, with r²SCAN, each defect's best at each charge that it held. A relaxation stops, often at its first step in the second functional, once it is predicted to gain under 4 meV more in the first or 8 meV in the second, and that gain is counted. One that runs out of steps may have up to 50 meV left. The size correction (after Kumagai and Oba) uses a static permittivity of 9.0 to 12.4 by axis.", "A limit is the Fermi level at which the first of these native defects costs nothing, and says nothing of whether a dopant dissolves or is shallow. The growth may be as rich in F as the element is at 0 K, and isn't limited by the hot gas.", "The remaining notes are on the crystal's structure and ground state.", "The gap of a halide in r²SCAN is typically 25 to 35% too narrow, by our tests."], "caution": "Some of these results are doubtful; see the notes after them.", "values": {"host_band_gap_eV": 6.2, "p_type_limit_above_valence_band_eV": null, "n_type_limit_below_conduction_band_eV": 0.04, "growth_for_these_limits": "the best for each doping", "are_only_lower_bounds": true}, "structure": {"cell": {"a": 6.016, "b": 14.763, "c": 8.387, "beta": 107.08}, "sites": [["Ba", "4e", 0, 0.0763, 0.25], ["Ti", "8f", 0.1936, 0.343, 0.1061], ["F", "4e", 0, 0.294, 0.25], ["F", "4e", 0, 0.8026, 0.25], ["F", "8f", 0.0814, 0.3607, 0.552], ["F", "8f", 0.1621, 0.208, 0.0757], ["F", "8f", 0.1835, 0.059, 0.9854], ["F", "8f", 0.2258, 0.4294, 0.2674]], "relaxed_in": "r²SCAN", "starting_structure": "a guess, made by putting other elements into another crystal's structure, and relaxing or resizing it with learned potentials"}, "ground_state": {"method": "r²SCAN", "program": "our DFT code", "energy_above_hull_meV_per_atom": 32, "magnetic_order": "none"}, "notes_on_the_results": {"notes": ["Aligned by the mean electrostatic potential, HSE06's valence-band top lies 1.04 eV below r²SCAN's, and its conduction-band bottom 0.63 eV above r²SCAN's, whose gap is 4.53 eV with the supercell's settings. HSE06 can make a gap this wide too narrow, and both limits too hopeful. In our tests the limits were up to 0.7 eV too hopeful in main-group oxides and nitrides, and the gaps fell shortest in salts, while those of titanates and a tantalate were about right. The chemical potentials are bounded by the crystal's competing phases, calculated in our DFT code with r²SCAN at 0 K. Any lower form of its own formula is ignored. These energies put the crystal 32 meV per atom above its competing phases of other formulas, so it is taken as level with them, which narrows the chemical potentials' range or fixes them.", "p-type limit: not settled, since a calculation gave no energy for Ti on Ba (2+) and the whole cell rearranged around F on Ti (+), F on Ti (3+) and F on Ti (2+), which might pin first. The structures that did settle put it at 1.60 eV or more, counted from the valence-band top into the gap. With the Fermi level at that value, the F vacancy (+) costs nothing. This is with chemical potentials, counted from the elements at 0 K, of −13.67 eV for Ba, −18.11 eV for Ti and 0.00 eV for F, in equilibrium with F₂, solid TiF₄ from the Materials Project and solid BaTiF₆ from the Materials Project.", "In that growth, with the Fermi level at the valence-band top, the formation energies, in the order in which the donors would pin it, are −1.60 eV for the F vacancy (+), −3.01 eV for the F vacancy (2+, spin 1/2), −0.62 eV for interstitial F (+), −1.67 eV for interstitial Ti (4+), −0.21 eV for Ba on F (3+), 0.61 eV for interstitial Ba (2+), 1.41 eV for Ti on F (4+, spin 1/2), 1.68 eV for interstitial Ti (3+, spin 1/2), 5.42 eV for Ti on F (3+, spin 1), 10.18 eV for Ti on F (2+, spin 1/2) and 15.86 eV for Ti on F (+). For a lower form of interstitial Ti (4+), a lower form of Ba on F (3+), a lower form of Ti on F (3+, spin 1) and Ti on F (5+) there is only a rough estimate from PBEsol, by which each would pin the Fermi level later. Around the F vacancy (+), one F atom nearby moves 2.8 Å, into the empty site (so that the vacancy is then on that atom's site), and then has 1 Ti at 1.81 Å.", "n-type limit: 0.04 eV, counted from the conduction-band bottom into the gap. With the Fermi level there, the Ba vacancy (2−) costs nothing. By HSE06's edges that is too near the edge to tell whether n-type doping is hindered. This is with chemical potentials, counted from the elements at 0 K, of −6.64 eV for Ba, −4.06 eV for Ti and −3.51 eV for F, in equilibrium with solid TiF₄ from the Materials Project, solid BaTiF₆ from the Materials Project and solid TiF₃ from the Materials Project.", "In that growth, with the Fermi level at the conduction-band bottom, the formation energies, in the order in which the acceptors would pin it, are −0.09 eV for the Ba vacancy (2−), 0.26 eV for interstitial F (−), 4.22 eV for F on Ba (2−, spin 1/2), 5.49 eV for the Ba vacancy (−, spin 1/2), 12.02 eV for F on Ti (2−, spin 1/2), 7.96 eV for F on Ba (−) and 15.92 eV for F on Ti (−, spin 1). For the Ti vacancy (4−), F on Ti (3−) and F on Ti (5−) there is only a rough estimate from PBEsol, by which each would pin the Fermi level later. Around the Ba vacancy (2−), its 11 nearest F (at first 2.74 to 3.21 Å away) move about 0.05 Å outwards.", "F on Ba (+) is left out, since it doesn't hold that charge here, and takes electrons from the valence band or from distant atoms. Interstitial Ba (+), Ba on F (+), Ba on F (2+), the F vacancy (−), interstitial F (2−), Ba on F (−) and Ti on F (−) are left out, since each doesn't hold that charge here, and gives electrons to the conduction band or to distant atoms. F on Ti (4+) and F on Ba (3−) are left out, since each gave no energy, so a limit may in truth lie deeper in the gap. Whether a defect holds a charge was tested only in PBEsol or r²SCAN, so a state that is left out might be held with the Fermi level between r²SCAN's band edge and HSE06's. The n-type limit lies beyond r²SCAN's own band edge, so such a state could pin the Fermi level sooner. One of the runs for each of F on Ti (+), F on Ti (3+), Ti on F (5+) and F on Ti (5−) gave no usable energy, so a cheaper form may have been missed. A hole or an electron in a wide orbital that is made of a band's own states is taken to move with that band's edge from r²SCAN to HSE06. The formation energies above include that change, which is 1.04 eV for the Ba vacancy (−, spin 1/2).", "A self-trapped electron in the perfect crystal, which isn't counted here, costs nothing with the Fermi level 1.13 eV below the conduction-band bottom, so by this method it pins the Fermi level there first."]}, "run_times": {"this_property": ["Our DFT code, r²SCAN single point (26 atoms, 40 k-points): 16 s on 4 vCPUs (Intel Xeon).", "Our DFT code, HSE06 single point with band energies (26 atoms, 20 k-points, bands at 2 k-points): 2.2 min on 16 vCPUs (Intel Xeon).", "Our DFT code, r²SCAN single point with band energies (26 atoms, 60 k-points, bands at 4 k-points): 6 s on 16 vCPUs (AMD EPYC).", "Our DFT code, r²SCAN DFPT Γ-point phonons, permittivity and Born charges with their ground state (26 atoms, 40 k-points, further k-points of its own for the field's response): 66 s on 16 vCPUs (AMD EPYC).", "pydefect, finite-size charge corrections, 96 runs: 2 to 6 s each on 4 vCPUs, summing to 4.3 min.", "Its runs, timed or not, include those on the perfect crystal, and any on an element, but not those behind its hull of competing phases."]}}